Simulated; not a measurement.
{"formula": "LiPuH2Cl8", "space_group": "P-1", "property": "Bader charges", "method": {"name": "r²SCAN+rVV10, with Bader's analysis of the density", "program": "our DFT code", "known_error": "In our tests on over 100 crystals, our DFT code's and VASP's mean charges of an element differed by 0.01 e in the median, and by about 0.3 e at most, in perchlorates, where our DFT code's match a calculation with all the electrons."}, "notes": ["Sites are numbered by element in the order of the structure's list, and are given only where an element's atoms differ by 0.05 e or more.", "A Bader charge is not an oxidation state: in a salt it's usually smaller, and in an alloy it also counts how the atoms share the space.", "Our own script averages the atoms' charges, and gives any maximum of the density on a bond between two like atoms of a non-metal or metalloid to those atoms.", "The values leave out spin–orbit coupling.", "The remaining notes are on the crystal's structure and ground state.", "A partly filled 5f shell has several states in r²SCAN, and a calculation can end in one that is up to 0.1 eV per atom above the lowest, with another gap and another ranking of the magnetic orders.", "r²SCAN puts the filled 5f levels of plutonium too high and the empty ones too low, so the real gap may be much wider than r²SCAN's, as it was by 1.5 to 2 eV in our tests of three dioxides.", "r²SCAN+rVV10 can choose the wrong magnetic order, or give one to a crystal that really has none."], "caution": "The crystal's structure or ground state is in some doubt; see the notes after the results.", "structure": {"cell": {"a": 5.995, "b": 6.3, "c": 7.36, "alpha": 90.09, "beta": 89.85, "gamma": 90.28}, "sites": [["Li", "1a", 0, 0, 0], ["Pu", "1b", 0, 0, 0.5], ["H", "2i", 0.2731, 0.6491, 0.8265], ["Cl", "2i", 0.2312, 0.1688, 0.747], ["Cl", "2i", 0.2331, 0.1644, 0.252], ["Cl", "2i", 0.2514, 0.6845, 0.505], ["Cl", "2i", 0.2621, 0.6763, 1.0011]], "relaxed_in": "r²SCAN+rVV10", "starting_structure": "a calculated one from the Alexandria database"}, "values": {"mean_charges_e": {"Li": 0.91, "Pu": 2.28, "H": 0.35, "Cl": -0.49}, "charges_of_unlike_sites_e": {"Cl1": -0.55, "Cl2": -0.54, "Cl3": -0.49, "Cl4": -0.37}, "mean_basin_volumes_Å3": {"Li": 3.6, "Pu": 16.5, "H": 4.1, "Cl": 31.1}}, "ground_state": {"method": "r²SCAN+rVV10", "program": "our DFT code", "energy_above_hull_meV_per_atom": 36, "magnetic_order": "antiferromagnetic"}, "notes_on_the_results": {"notes": ["The remaining notes are on the crystal's structure and ground state.", "The ground state's moments on plutonium are the spins alone, without the orbital moments that spin–orbit coupling brings. The real moments on plutonium, and their order, may be quite different, or they may vanish."]}, "run_times": {"this_property": ["Our DFT code, r²SCAN+rVV10 single point with Bader charges (24 atoms, 72 k-points, spin-polarised): 3.4 min on 16 vCPUs (AMD EPYC)."]}}